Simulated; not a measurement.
{"formula": "Cu2ZrF8", "space_group": "I222", "property": "band gap", "method": {"name": "HSE06, without phonons or spin–orbit coupling", "program": "dft", "known_error": "In our tests on 44 magnetic insulators of 3d metals, HSE06 missed the measured gap, mostly an edge of absorption, by 0.7 eV on average, and was usually too wide."}, "notes": ["Whether the gap is direct is judged in the zone of the magnetic cell, which is twice as large as the crystal's primitive cell and folds its bands.", "Excitations within a partly filled d shell can absorb light far below this gap.", "The remaining notes are on the crystal's structure and ground state.", "r²SCAN can choose the wrong magnetic order, or give one to a crystal that really has none."], "structure": {"cell": {"a": 5.182, "b": 5.413, "c": 9.883}, "sites": [["Cu", "4i", 0, 0, 0.268], ["Zr", "2b", 0.5, 0, 0], ["F", "8k", 0.1698, 0.1973, 0.6022], ["F", "8k", 0.2203, 0.1415, 0.8642]], "relaxed_in": "r²SCAN", "starting_structure": "a calculated one from the Alexandria database"}, "values": {"band_gap_eV": 5.44, "gap_type": "indirect", "least_direct_gap_eV": 5.49, "sizes_of_the_largest_moments_within_atomic_spheres_μB": {"Cu": 0.82}}, "ground_state": {"method": "r²SCAN", "program": "dft", "energy_above_hull_meV_per_atom": 38, "band_gap_eV": 2.09, "magnetic_order": "antiferromagnetic"}, "run_times": {"this_property": ["HSE06 single point with band energies (22 atoms, 32 k-points, bands at 1 k-point, spin-polarised): 4.7 min on 16 vCPUs (Intel Xeon)."]}}